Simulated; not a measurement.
{"formula": "BaCa2RhO5", "space_group": "Immm", "property": "magnetic ground state among collinear orders", "method": {"name": "r²SCAN", "program": "dft", "known_error": "On insulators without a U in our tests, it told rightly whether a magnet has a net moment or is an antiferromagnet in 124 of 135, missed measured ordered moments by 0.4 μB on average, and gave an order to 9 of 22 that really have none. Its competing phases and elements may have used one too. Put on one zero, their energies agreed within 0.13 meV per atom in nine of ten, but about one magnetic run in fifty ended in another state."}, "notes": ["The moments are spins alone, and a site's is that within a sphere whose radius is about 0.4 of its atom's shortest bond. That holds only a third to three quarters of a 4d or 5d ion's spin.", "A label such as O1 counts that element's sites, in the structure's order."], "caution": "Some of these results are doubtful; see the notes after them.", "values": {"magnetic_order": "antiferromagnetic", "kind_of_order_is_decided_in_this_method": true, "net_moment_μB_per_formula_unit": 0.0, "site_moments_μB": {"Rh": [0.42, -0.42], "O1": [0.27, -0.27, 0.0]}, "list_of_orders": [{"order": "parallel spins (0.5 μB on Rh)", "energy_meV_per_magnetic_atom": 0}, {"order": "the ground state's order (spins opposed in half of the Rh–Rh pairs at 3.79 Å, none at 5.82 Å and 1/4 at 6.61 Å)", "energy_meV_per_magnetic_atom": 0.3}, {"order": "spins opposed in none of the Rh–Rh pairs at 3.79 Å, none at 5.82 Å and all at 6.61 Å", "energy_meV_per_magnetic_atom": 2.0}, {"order": "spins opposed in none of the Rh–Rh pairs at 3.79 Å, all at 5.82 Å and half at 6.61 Å", "energy_meV_per_magnetic_atom": 2.2}]}, "structure": {"cell": {"a": 3.774, "b": 5.823, "c": 11.277}, "sites": [["Ba", "2a", 0, 0, 0], ["Ca", "4j", 0.5, 0, 0.2862], ["Rh", "2c", 0.5, 0.5, 0], ["O", "2d", 0.5, 0, 0.5], ["O", "8l", 0, 0.2344, 0.3648]], "relaxed_in": "r²SCAN", "starting_structure": "a calculated one, made by putting other elements into a structure from the Materials Project or the Crystallography Open Database and relaxing it with the learned potential PET-OMat"}, "ground_state": {"method": "r²SCAN", "program": "dft", "energy_above_hull_meV_per_atom": 17}, "notes_on_the_results": {"notes": ["By their coarse meshes of k-points, the list's energies can be several meV off.", "Spins are opposed in half of the Rh–Rh pairs at 3.77 Å. The spins form (101) layers 3.6 Å apart, two up and two down. The pairs that O bridges at over 140° are Rh–O–Rh at 3.77 Å (180°), half opposed.", "This is the lowest state found from seven collinear starts. The list's distances and energies, per Rh, are from rougher runs with fewer k-points, on the structure relaxed from parallel spins. With the two compared states relaxed and with the full k-points, this state lies 5.4 meV per Rh below parallel spins. The list leaves out the state without moments, which lies at +45.", "In its magnetic order, a distortion shifts atoms by up to 0.02 Å, which is averaged out in the structure that is given. Before that averaging, Rh has 6 O (1 at 1.87, 1 at 1.90 and 4 at 2.05 Å).", "Without a U, the gap in r²SCAN of a compound with moments on an open d shell can be several times too narrow.", "The ground state leaves out spin–orbit coupling, which is strong on Rh, and can change or remove the moments, and with them the order and any gap."]}}